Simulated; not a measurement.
{"property": "binding energies and charge levels of a defect pair", "host": "β-Ga₂O₃", "formula": "Ga2O3", "space_group": "C2/m", "defect": "Cl on a site of O next to Cl on a site of O", "symbol": "Cl_O–Cl_O", "method": "The defects' values and the gaps are calculated by DFT, and not measured. The main ones are the hybrid HSE06's, with PBE0's and r²SCAN's beside them where those were obtained. The program is the DFT code, a plane-wave PAW code, at 420 eV, with one mean-value k-point in each supercell. In every functional the cell is held at r²SCAN's lattice, and the host's sites and the distances between them are r²SCAN's. At each charge r²SCAN relaxed many starts in the small cell (sites, bonds made or broken, spins and random moves), and the best of those in the main cell. HSE06 then relaxed the best few at the charges that might be stable, with further starts where a carrier might settle on one atom. PBE0, whose gap is wider, relaxed HSE06's lowest states again. Charged cells have Kumagai and Oba's correction (Phys. Rev. B 89, 195205), by our own code, with the static permittivity. Band edges are the perfect crystal's in the same functional, a hybrid's from a coarse mesh plus r²SCAN's change to a fine one, and they aren't shifted to the measured gap. As a check of the size, r²SCAN's lowest structures were relaxed again in the large cell. There is no spin–orbit coupling, dispersion term or vibrational energy. Each run's spin is collinear and fixed. Open shells with no net spin were tried only on dangling bonds in a covalent crystal, or where some moments had turned over by themselves. Holes on separate anions were mostly tried only with parallel spins, so their net spin is undecided.", "known_error": "Against 60 measured levels of pairs, most of them in Si and none a deep one in an oxide, this method's HSE06 missed by 0.09 eV on average and by at most 0.42, so close levels or spins may be in the wrong order, and 14 of the 60 came out metastable or at or beyond a band's edge. Against 18 measured binding energies HSE06 missed by 0.21 eV on average and by at most 0.74, nearly always binding too strongly. Other functionals' values weren't checked against measurements. Levels in wide-gap oxides and nitrides are probably less sure, since they move with the share of exact exchange. The large cell moved about 95% of r²SCAN's levels and bindings by 0.09 eV or less, though it tends to move a layered host's further. Searching 61 defects again, with three times the random moves, found a lower state in HSE06 for 5 of them, by 0.2 to 0.5 eV, and at 7 of 183 stable charges.", "definitions": "The two parts are nearest neighbours of their kinds of site, and an interstitial lies beside its partner or on an atom beside it. A binding energy is the separate parts' energy less the pair's, so it's positive where they attract. At a fixed charge the parts share it in the cheapest way that their counted states allow, which may leave a hole (h⁺) or an electron (e⁻) to the crystal. At a given Fermi level each has its own stable charge, and electrons come and go at that level. A neutral defect is the lowest of its neutral state and its charged ones with their carriers given to the crystal, at the band's edge or self-trapped. Each charge has the lowest sites, shape and spin that were found for it, so a level may join states on unlike sites. Levels are thermodynamic. Stable charges, structures and unlabelled values are HSE06's. A level at or just beyond an edge is of a localised state, and may lie inside the real gap, above all where HSE06's is too narrow. Another functional's values are for the same charges, from its own valence band, and may lie outside its own gap. They're left out where no such state was obtained in it, or its lowest isn't counted. A state isn't counted if a carrier has over 30% of its weight spread on the far half of the atoms, so shallow, hydrogen-like levels are missing, and such a donor or acceptor shows as charged across the gap. Nor is one in which the host breaks down at an extreme charge, by joining its anions with more holes than the parts bring or by further atoms leaving their sites, though most that have a milder charge's shape do count, as do most pairs with v_O at +2. Such states weren't searched in full. A state's energy is its cell's less the perfect cell's, with its electrons exchanged at the valence band's top and no reservoir for its atoms. Its nearest atoms are in Å from its middle. An atom's moment is the spin in its share of the cell, which can be a neighbour's dangling bond's. A small v is a vacancy.", "band_gap_eV": {"HSE06": 4.18, "PBE0": 4.9, "r2SCAN": 3.03}, "binding_energies": {"at_fixed_charge": [{"reaction": "Cl_O(+1) + Cl_O(+1) → Cl_O–Cl_O(+2)", "binding_eV": {"HSE06": -0.33, "PBE0": -0.33, "r2SCAN": -0.33, "r2SCAN_in_the_large_cell": -0.3}}], "by_fermi_level_in_HSE06": [{"fermi_level": "the host's own trapped hole's", "reaction": "Cl_O(+1) + Cl_O(+1) → Cl_O–Cl_O(+2)", "binding_eV": {"HSE06": -0.33}}, {"fermi_level": "mid-gap", "reaction": "Cl_O(+1) + Cl_O(+1) → Cl_O–Cl_O(+2)", "binding_eV": {"HSE06": -0.33}}, {"fermi_level": "the conduction band's bottom", "reaction": "Cl_O(+1) + Cl_O(+1) → Cl_O–Cl_O(+2)", "binding_eV": {"HSE06": -0.33}}], "between_neutral_defects_in_HSE06": {"binding_eV": {"HSE06": -0.33}, "with_their_carriers_in_the_crystal": ["Cl_O–Cl_O(+2)", "Cl_O(+1)"]}, "further_apart_in_r2SCAN": {"charge": 2, "about": "Some pairings beyond nearest neighbours, on the nearest pair's kinds of site, each relaxed once at its spin, with no search. A negative energy means that it's bound more strongly.", "pairings": [{"sites_apart_Å": 3.92, "energy_above_the_nearest_pair_eV": {"r2SCAN": -0.03}}]}}, "stable_charges_in_HSE06": [2], "charge_transition_levels": [], "parts_alone": {"Cl_O": {"stable_charges_in_HSE06": [1], "charge_transition_levels": []}}, "states": [{"method": "HSE06", "charge": 2, "stable_for_fermi_levels_eV": [0.0, 4.18], "net_spin_μB": 0, "structure": "One Cl lies 0.33 Å from a 3-fold site of O, with 3 Ga at 2.27 to 2.45 Å and 5 O at 2.85 to 2.92 Å. One Cl lies 0.33 Å from a 3-fold site of O, with 3 Ga at 2.27 to 2.44 Å and 5 O at 2.85 to 2.92 Å. Those two atoms are 3.08 Å apart.", "energy_eV": {"HSE06": -1031.193}, "of_which_Kumagai_Oba_correction_eV": 0.871, "nearest_atoms": ["Cl 0.00 1.54 -0.01", "Cl 0.00 -1.54 0.01", "Ga -0.91 -1.55 -2.07", "Ga -0.91 1.55 -2.08", "Ga -0.69 3.24 1.51", "Ga -0.68 -3.24 1.52", "Ga -0.76 0.00 1.74"], "next_state_found": {"method": "HSE06", "higher_by_eV": {"HSE06": 0.14}, "net_spin_μB": 0, "structure": "One Cl lies on a 3-fold site of O, with 3 Ga at 2.29 to 2.39 Å, 1 Cl at 2.79 Å and 3 O at 2.83 to 2.95 Å. One Cl lies on a 3-fold site of O, with 3 Ga at 2.29 to 2.39 Å, 1 Cl at 2.79 Å and 3 O at 2.83 to 2.95 Å. Those two atoms are 2.79 Å apart."}}], "search": {"charges_tried": [0, 1, 2, 3, 4], "r2SCAN_relaxations_in_the_small_cell": 352, "r2SCAN_relaxations_in_the_main_cell": 12, "HSE06_relaxations": 3}, "host_crystal": {"lattice": "relaxed in r²SCAN", "primitive_cell_Å": ["0.0000 3.0389 0.0000", "-1.3883 0.0000 5.6397", "6.1273 -1.5195 0.0024"], "atoms_Å": ["Ga 0.7000 0.0000 1.6630", "Ga 4.0390 1.5195 3.9792", "Ga 3.9246 0.0000 1.0480", "Ga 0.8144 1.5195 4.5941", "O 1.1667 0.0000 3.4363", "O 3.5723 1.5195 2.2059", "O 2.0360 0.0000 0.3591", "O 2.7030 1.5195 5.2830", "O 5.0319 0.0000 4.2674", "O -0.2929 1.5195 1.3748"], "static_permittivity_in_r2SCAN_xx_yy_zz": [10.2, 10.4, 12.2], "supercells": {"small": {"atoms": 80, "nearest_image_Å": 9.5}, "main": {"atoms": 170, "nearest_image_Å": 12.6, "matrix": [[-2, -2, -1], [-4, 1, 0], [1, -1, -2]], "k_point": [0.23, -0.188, -0.083]}, "large": {"atoms": 340, "nearest_image_Å": 16.3}}}, "notes_on_the_results": {"notes_with_values_in_HSE06_unless_they_name_another_method": ["In HSE06 the host traps a hole by itself, 0.24 eV from the band's edge, so a further one that a defect holds no more than 0.05 eV deeper isn't counted."]}, "run_times": ["search of many r²SCAN relaxations, four at a time, in the small cell, 7 runs (80 atoms): 851 to 2,400 s each on 16 vCPUs (AMD EPYC).", "r²SCAN relaxation, in the main cell, 14 runs: 52 to 247 s each on 8 vCPUs (AMD EPYC).", "HSE06 band edges, in the primitive cell (10 atoms): 16 s on 32 vCPUs (AMD EPYC).", "r²SCAN band edges, in the primitive cell, 2 runs (10 atoms): 4 to 44 s each on 32 vCPUs (AMD EPYC).", "HSE06 relaxation, in the main cell, 4 runs: 7 s each on one H100.", "r²SCAN relaxation, in the large cell: 58 s on 32 vCPUs (AMD EPYC).", "r²SCAN relaxation, in the large cell: 6 s on one H100.", "PBE0 relaxation, in the main cell, 2 runs: 7 s each on one H100.", "PBE0 band edges, in the primitive cell (10 atoms): 13 s on 32 vCPUs (AMD EPYC)."]}